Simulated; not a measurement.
{"formula": "V3Rh5Pd", "space_group": "P6_3/mcm", "property": "magnetic ground state among collinear orders", "method": {"name": "r²SCAN", "program": "dft", "known_error": "On metals of V to Ni other than oxides and halides in our tests, it told rightly whether a magnet has a net moment or is an antiferromagnet in 82 of 96, made strong magnets' net moments 14% too large on average, and gave moments to 13 of 22 that have no magnetic order. Its competing phases and elements may have used any of our builds. Put on one zero, their energies agreed within 0.13 meV per atom in nine of ten, but about one magnetic run in fifty ended in another state."}, "notes": ["The moments are spins alone, and a site's is that within a sphere whose radius is about 0.4 of its atom's shortest bond.", "A label such as Rh1 counts that element's sites, in the structure's order.", "Moments that are too large can reverse the polarisation's sign, as they do in iron.", "In our tests r²SCAN made most magnetic metals' net moments too large, a few by over half. A weak moment can be several times too large, and even a large one may not be real."], "caution": "Some of these results are doubtful; see the notes after them.", "values": {"magnetic_order": "ferromagnetic", "kind_of_order_is_decided_in_this_method": true, "net_moment_μB_per_formula_unit": 1.96, "magnetisation_T": 0.18, "site_moments_μB": {"V": 0.67, "Rh1": -0.04, "Rh2": -0.13, "Pd": 0.06}, "spin_polarisation_at_fermi_level_percent": -1, "list_of_orders": [{"order": "parallel spins", "energy_meV_per_magnetic_atom": 0}, {"order": "spins opposed in 1/3 of the V–V pairs at 3.57 Å and 1/3 at 3.64 Å", "energy_meV_per_magnetic_atom": 3.5}, {"order": "spins opposed in 2/3 of the V–V pairs at 3.57 Å and none at 3.64 Å", "energy_meV_per_magnetic_atom": 3.6}, {"order": "spins opposed in all of the V–V pairs at 3.57 Å and 1/3 at 3.64 Å", "energy_meV_per_magnetic_atom": 5.8}]}, "structure": {"cell": {"a": 7.33, "c": 5.327}, "sites": [["V", "6g", 0.3383, 0, 0.25], ["Rh", "4d", "1/3", "2/3", 0], ["Rh", "6g", 0.666, 0, 0.25], ["Pd", "2b", 0, 0, 0]], "relaxed_in": "r²SCAN", "starting_structure": "a calculated one from the Alexandria database"}, "ground_state": {"method": "r²SCAN", "program": "dft", "energy_above_hull_meV_per_atom": 61}, "notes_on_the_results": {"notes": ["By their coarse meshes of k-points, the list's energies can be several meV off.", "The polarisation is averaged over about 0.1 eV, and is negative since it favours the minority spin.", "This is the lowest state found from 14 collinear starts. The list's distances and energies, per V, are from rougher runs with fewer k-points, on the structure relaxed from parallel spins. With the two compared states relaxed and with the full k-points, the best other state of short period (spins opposed in all of the pairs at 3.57 Å and all at 3.64 Å) lies 8.9 meV per V higher. An order that turns over less often, as with two layers up and two down, or unevenly, as with one spin in four, lies closer to parallel spins, at +3.5 meV per V in the rougher runs, but isn't counted as the best other state. At least one more order whose period is longer than the shortest in its direction lies closer too, and isn't counted either. The list leaves out further states, from +6.3 up."]}}